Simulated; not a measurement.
{"formula": "C16H11CdIN2O", "space_group": "P-1", "property": "band gap", "method": {"name": "HSE06, without phonons or spin–orbit coupling, but for the values that name the coupling", "program": "dft", "known_error": "In our tests on 150 semiconductors to which it gave 1 to 4 eV, HSE06 missed the measured gap by 0.3 eV on average, and was up to about 1 eV too narrow in ionic ones."}, "notes": ["HSE06's band edges were sought on its k-mesh, at points where the ground state's bands lie at or near their edges, and where its own levels pointed to a narrower gap. So a place that symmetry doesn't fix is usually taken from those bands, and is only rough.", "The change that spin–orbit coupling makes to the gap is from HSE06 made self-consistent with it.", "Coordinates of k are in the reciprocal axes of the conventional cell."], "values": {"band_gap_eV": 2.4, "gap_type": "indirect, but nearly direct", "valence_top_at": "near k = (−0.38, 0.27, 0.07)", "conduction_bottom_at": "zone-boundary point k = (0, 0.5, 0)", "least_direct_gap_eV": 2.43, "least_direct_gap_at": "near k = (−0.26, 0.34, 0.04)", "band_gap_with_spin_orbit_eV": 2.4, "least_direct_gap_with_spin_orbit_eV": 2.42}, "structure": {"cell": {"a": 8.531, "b": 9.004, "c": 10.183, "alpha": 78.18, "beta": 77.79, "gamma": 76.69}, "sites": [["N", "2i", 0.0698, 0.1855, 0.231], ["N", "2i", 0.2849, 0.7044, 0.8392], ["H", "2i", 0.0077, 0.1056, 0.0765], ["H", "2i", 0.092, 0.826, 0.1739], ["H", "2i", 0.1401, 0.2451, 0.3919], ["H", "2i", 0.2035, 0.7583, 0.387], ["H", "2i", 0.2563, 0.4483, 0.2716], ["H", "2i", 0.2504, 0.7341, 0.5907], ["H", "2i", 0.2817, 0.0737, 0.5559], ["H", "2i", 0.4122, 0.0706, 0.096], ["H", "2i", 0.4103, 0.237, 0.8611], ["H", "2i", 0.4708, 0.5665, 0.3132], ["H", "2i", 0.4864, 0.9898, 0.6848], ["Cd", "2i", 0.0852, 0.5688, 0.8281], ["C", "2i", 0.0591, 0.0709, 0.1695], ["C", "2i", 0.1057, 0.9165, 0.2235], ["C", "2i", 0.1345, 0.1492, 0.3443], ["C", "2i", 0.1691, 0.8789, 0.3433], ["C", "2i", 0.189, -0.0031, 0.4051], ["C", "2i", 0.2563, 0.5658, 0.0667], ["C", "2i", 0.2581, 0.9713, 0.5285], ["C", "2i", 0.2831, 0.8352, 0.6126], ["C", "2i", 0.3101, 0.5305, 0.1914], ["C", "2i", 0.3303, 0.6757, 0.9627], ["C", "2i", 0.34, 0.8126, 0.7415], ["C", "2i", 0.4309, 0.5994, 0.215], ["C", "2i", 0.4465, 0.7509, 0.9908], ["C", "2i", 0.4463, 0.9003, 0.7648], ["C", "2i", 0.4982, 0.7091, 0.1181], ["C", "2i", 0.4987, 0.133, 0.1134], ["O", "2i", 0.1425, 0.5054, 0.0405], ["I", "2i", 0.1874, 0.398, 0.6221]], "relaxed_in": "r²SCAN+rVV10", "starting_structure": "a measured one from the Crystallography Open Database"}, "ground_state": {"method": "r²SCAN+rVV10", "program": "dft", "energy_above_hull_meV_per_atom": 195, "band_gap_eV": 1.76, "band_gap_with_spin_orbit_eV": 1.76, "magnetic_order": "none"}, "notes_on_the_results": {"notes": ["The remaining notes are on the crystal's structure and ground state.", "Its volume ends 5% smaller than in the measured structure from which it began. The calculation leaves out thermal and zero-point expansion."]}, "run_times": {"this_property": ["HSE06 single point with band energies, 2 runs (64 atoms): 35 s (8 k-points, bands at 2 k-points) and 52 s (12 k-points, bands at 8 k-points) on 32 vCPUs (AMD EPYC).", "HSE06+SOC single point with band energies (64 atoms, 8 k-points, bands at 2 k-points): 3.1 min on 32 vCPUs (AMD EPYC).", "Together these used 2.4 vCPU-hours."]}}